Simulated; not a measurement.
{"formula": "La2Rh3Ir2B4", "space_group": "Fmmm", "property": "relaxed structure and formation energy", "method": {"name": "r²SCAN", "program": "dft", "known_error": "On alloys and other crystals with few anions or none in our tests, it missed measured formation enthalpies by 0.05 eV per atom and volumes by 1.5% on average. Its competing phases and elements may have used any of our builds. Put on one zero, their energies agreed within 0.13 meV per atom in nine of ten, but about one magnetic run in fifty ended in another state."}, "notes": ["A learned potential took the relaxation's first steps, and DFT finished it. No distortion of lower symmetry was looked for, except any that an order of spins or orbitals brings, so the crystal may be unstable against one.", "The values with spin–orbit coupling rest on a further run, with no atom moved. All the others leave it out.", "The hull is built from a list of measured and predicted phases of these elements, in the same method. Most of those were relaxed by a learned potential and then loosely by DFT, which in a few left the potential's cell as it was.", "In our tests the cohesive energies of 22 transition metals missed by 0.4 eV per atom on average, and a compound carries its elements' errors in proportion.", "The states at the Fermi level are averaged over about 0.1 eV.", "A label such as Rh1 counts that element's sites, in the structure's order.", "The formation energy is relative to double hcp La, fcc Rh, fcc Ir and α-rhombohedral B.", "Our list of phases has no other structure of this formula, so none was compared."], "values": {"formation_energy_eV_per_atom": -0.796, "energy_above_hull_meV_per_atom": 2, "cohesive_energy_eV_per_atom": 6.54, "band_gap_eV": 0.0, "states_at_fermi_level_per_eV_per_atom": 0.34, "unenhanced_sommerfeld_coefficient_mJ_per_K2_per_mol_of_atoms": 0.81, "density_g_per_cm3": 10.65, "volume_Å3_per_atom": 14.38, "magnetic_order": "none", "formation_energy_with_spin_orbit_eV_per_atom": -0.79, "band_gap_with_spin_orbit_eV": 0.0, "states_at_fermi_level_with_spin_orbit_per_eV_per_atom": 0.36, "dimensions_of_bonding": 3, "is_polar": false, "nearest_neighbours_Å": {"Ir–B": 2.13, "Rh–B": 2.2, "La–B": 3.05}, "neighbours": {"La": "8 B (2 at 3.05, 4 at 3.21 and 2 at 3.43 Å), 4 Ir at 3.13 Å, 6 Rh (2 at 3.19 and 4 at 3.30 Å) and 3 La (1 at 3.20 and 2 at 3.70 Å)", "Rh1": "4 B at 2.20 Å, 4 Rh at 2.88 Å and 4 La at 3.19 Å", "Rh2": "4 B at 2.22 Å, 4 Rh (2 at 2.76 and 2 at 2.88 Å), 2 Ir at 2.83 Å and 4 La at 3.30 Å", "Ir": "4 B at 2.13 Å, 2 Ir at 2.76 Å, 2 Rh at 2.83 Å and 4 La at 3.13 Å", "B": "2 Ir at 2.13 Å, 3 Rh (1 at 2.20 and 2 at 2.22 Å) and 3 La (1 at 3.05 and 2 at 3.21 Å)"}, "lowest_mixture_of_other_formulas": [{"formula": "La2Rh2Ir3B4", "space_group": "Fmmm", "share_of_atoms": 0.667, "formation_energy_eV_per_atom": -0.816, "structure_is_from": "OQMD"}, {"formula": "La2Rh5B4", "space_group": "Fmmm", "share_of_atoms": 0.333, "formation_energy_eV_per_atom": -0.762, "structure_is_from": "the Materials Project"}], "energy_above_that_mixture_meV_per_atom": 2}, "structure": {"cell": {"a": 5.522, "b": 10.118, "c": 11.323}, "sites": [["La", "8i", 0, 0, 0.3587], ["Rh", "4a", 0, 0, 0], ["Rh", "8e", 0.25, 0.25, 0], ["Ir", "8f", 0.25, 0.25, 0.25], ["B", "16m", 0, 0.1612, 0.1308]], "relaxed_in": "r²SCAN", "before_relaxation": {"source": "a calculated one, made by putting other elements into a structure from the Materials Project or the Crystallography Open Database and relaxing it with the learned potential PET-OMat", "space_group": "Fmmm", "cell": {"a": 5.541, "b": 10.104, "c": 11.402}, "sites": [["La", "8i", 0, 0, 0.3585], ["Rh", "4a", 0, 0, 0], ["Rh", "8e", 0.25, 0.25, 0], ["Ir", "8f", 0.25, 0.25, 0.25], ["B", "16m", 0, 0.1595, 0.1307]]}}, "notes_on_the_results": {"notes": ["The relaxed crystal is itself among the listed phases, one from OQMD.", "No lower state came from starting with parallel or opposed spins."]}, "run_times": {"relaxation_and_ground_state": ["The learned potential PET-MAD, first guess at the structure, which DFT may not use (11 atoms): 11 s on 4 vCPUs (AMD EPYC).", "r²SCAN single point, 6 runs (11 atoms): from 11 s (240 k-points, light settings) to 26 s (240 k-points, spin-polarised, light settings) on 4 vCPUs (AMD EPYC), summing to 1.9 min.", "r²SCAN single point, 5 runs: from 9 s (11 atoms, 640 k-points) to 28 s (22 atoms, 128 k-points, spin-polarised, light settings) on 16 vCPUs (AMD EPYC), summing to 73 s.", "r²SCAN relaxation (11 atoms, 256 k-points, 6 steps): 11 s on 16 vCPUs (AMD EPYC).", "r²SCAN single point with band energies (11 atoms, 7×7×7 k-mesh, bands at 258 k-points): 12 s on 16 vCPUs (AMD EPYC).", "r²SCAN single point with density of states (11 atoms, 162 k-points, 1,296-point k-mesh for the density of states): 11 s on 16 vCPUs (AMD EPYC).", "r²SCAN+SOC single point with density of states (11 atoms, 162 k-points, 1,296-point k-mesh for the density of states): 39 s on 16 vCPUs (AMD EPYC).", "Together these used 47 vCPU-minutes."]}}